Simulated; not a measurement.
{"formula": "C12H11N3O4", "space_group": "P2_1", "property": "Bader charges", "method": {"name": "r²SCAN+rVV10, with Bader's analysis of the density", "program": "our DFT code", "known_error": "In our tests on over 100 crystals, our DFT code's and VASP's mean charges of an element differed by 0.01 e in the median, and by about 0.3 e at most, in perchlorates, where our DFT code's match a calculation with all the electrons."}, "notes": ["Sites are numbered by element in the order of the structure's list, and are given only where an element's atoms differ by 0.05 e or more.", "A Bader charge is not an oxidation state: in a salt it's usually smaller, and in an alloy it also counts how the atoms share the space.", "Our own script averages the atoms' charges, and gives any maximum of the density on a bond between two like atoms of a non-metal or metalloid to those atoms."], "caution": "The crystal's structure or ground state is in some doubt; see the notes after the results.", "structure": {"cell": {"a": 7.603, "b": 6.789, "c": 11.013, "beta": 99.39}, "sites": [["C", "2a", 0.0579, 0, 0.2546], ["C", "2a", 0.0943, 0.8766, 0.3562], ["C", "2a", 0.0957, 0.9481, 0.1395], ["C", "2a", 0.1724, 0.6958, 0.3419], ["C", "2a", 0.1745, 0.7667, 0.1271], ["C", "2a", 0.2145, 0.6402, 0.2278], ["C", "2a", 0.2876, 0.1626, 0.7007], ["C", "2a", 0.3046, 0.445, 0.2144], ["C", "2a", 0.3311, 0.2647, 0.809], ["C", "2a", 0.3312, 0.2382, 0.5906], ["C", "2a", 0.4215, 0.4466, 0.8098], ["C", "2a", 0.4234, 0.4115, 0.5953], ["H", "2a", 0.0582, 0.92, 0.4433], ["H", "2a", 0.0641, 0.0478, 0.0624], ["H", "2a", 0.1991, 0.5949, 0.4187], ["H", "2a", 0.2059, 0.723, 0.0386], ["H", "2a", 0.2171, 0.024, 0.7005], ["H", "2a", 0.2944, 0.2116, 0.8941], ["H", "2a", 0.2919, 0.166, 0.503], ["H", "2a", 0.4223, 0.5159, 0.9887], ["H", "2a", 0.4642, 0.4775, 0.5149], ["H", "2a", 0.4595, 0.1439, 0.2978], ["H", "2a", 0.4644, 0.1861, 0.0963], ["O", "2a", 0.0646, 0.7296, 0.6292], ["O", "2a", 0.0683, 0.7933, 0.8222], ["O", "2a", 0.3333, 0.3972, 0.1089], ["O", "2a", 0.3454, 0.3427, 0.3103], ["N", "2a", 0.0303, 0.6873, 0.7314], ["N", "2a", 0.4646, 0.5582, 0.9092], ["N", "2a", 0.4676, 0.5105, 0.7022]], "relaxed_in": "r²SCAN+rVV10", "starting_structure": "a measured one from the Crystallography Open Database"}, "values": {"mean_charges_e": {"C": 0.29, "H": 0.22, "O": -0.89, "N": -0.8}, "charges_of_unlike_sites_e": {"C1": 0.21, "C2": 0.0, "C3": 0.01, "C4": -0.01, "C5": -0.01, "C6": -0.02, "C7": -0.02, "C8": 1.75, "C9": 0.0, "C10": 0.02, "C11": 1.11, "C12": 0.45, "H1": 0.12, "H2": 0.12, "H3": 0.1, "H4": 0.1, "H5": 0.12, "H6": 0.09, "H7": 0.09, "H8": 0.52, "H9": 0.13, "H10": 0.55, "H11": 0.52, "O1": -0.51, "O2": -0.49, "O3": -1.29, "O4": -1.27, "N1": 0.36, "N2": -1.37, "N3": -1.38}, "mean_basin_volumes_Å3": {"C": 9.8, "H": 5.0, "O": 16.6, "N": 12.5}}, "ground_state": {"method": "r²SCAN+rVV10", "program": "our DFT code", "energy_above_hull_meV_per_atom": 291, "magnetic_order": "none"}, "notes_on_the_results": {"notes": ["The remaining notes are on the crystal's structure and ground state.", "In our tests on crystals of molecules, so narrow a gap in r²SCAN+rVV10 was typically 25 to 40% narrower than HSE06's, which may itself be too narrow."]}, "run_times": {"this_property": ["Our DFT code, r²SCAN+rVV10 single point with Bader charges (60 atoms, 72 k-points): 35 s on 16 vCPUs (AMD EPYC)."]}}